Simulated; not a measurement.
{"formula": "BiTaO4", "space_group": "Pnc2", "property": "surface energy and band edges", "of": {"face": "(1 0 0)", "termination": "half a plane of Bi, with O at 1.10 Å beneath it as cut"}, "method": {"name": "r²SCAN on a slab, with HSE06 for the band edges that are marked so", "program": "dft", "known_error": "In our tests on ten faces, ionisation energies were on average 0.4 eV off in HSE06 and 0.8 in r²SCAN, and up to 1.1 and 1.7 too low (MgO), and seven faces' affinities 0.3 and 0.4 eV off on average, and up to 0.9 and 1.2; the surface energy is untested."}, "notes": ["The band edges are the crystal's own, and leave out the face's states in the gap.", "The cut leaves half of one plane on each side, and a face that ends in a whole plane can have very different values.", "The cut breaks 19.8 Bi–O (2.23 to 2.45 Å) bonds per nm², for the two new faces together.", "The slab is bare and stoichiometric. A learned potential (PET-OMat) chose its cut and starting positions, from which r²SCAN relaxed it, with its middle held. A reconstruction may have been missed.", "The remaining notes are on the crystal's structure and ground state.", "With spin–orbit coupling a gap in r²SCAN is usually too narrow, so it needn't be nearer the real one than the gap without."], "caution": "The crystal's structure or ground state is in some doubt; see the notes after the results.", "values": {"surface_energy_J_per_m2": 0.55, "ionisation_energy_eV": 5.21, "electron_affinity_eV": 1.5, "ionisation_energy_hse06_eV": 5.67, "electron_affinity_hse06_eV": 1.19, "gap_at_face_eV": 3.53, "empty_surface_states_below_conduction_bottom_eV": 0.18, "tensile_surface_stress_averaged_over_directions_N_per_m": 1.1, "outer_atoms_move_out_from_slab_middle_A": {"Bi": -0.48}}, "structure": {"cell": {"a": 5.431, "b": 5.301, "c": 5.718}, "sites": [["Bi", "2a", 0, 0, 0], ["Ta", "2b", 0.5, 0, 0.3983], ["O", "4c", 0.2023, 0.1644, 0.3031], ["O", "4c", 0.3573, 0.742, 0.1037]], "relaxed_in": "r²SCAN", "starting_structure": "a calculated one from the Alexandria database", "slab": {"atoms": 36, "thickness_A": 16.3, "surface_cell": {"a": 5.3, "b": 5.72, "gamma": 90.0}}}, "ground_state": {"method": "r²SCAN", "program": "dft", "energy_above_hull_meV_per_atom": 61, "magnetic_order": "none"}, "notes_on_the_results": {"notes": ["The values leave out spin–orbit coupling, which takes the crystal's gap from 3.71 to 3.19 eV, and can move both band edges.", "The remaining notes are on the crystal's structure and ground state.", "The crystal lies 61 meV per atom above another structure of this formula, a measured one (COD 1532721) in space group Pnna.", "Without spin–orbit coupling, a wide gap in r²SCAN of an oxide of Bi is typically within about 10% of the measured edge of absorption."]}, "run_times": {"this_property": ["The learned potential PET-OMat, first guess at the structure, which DFT may not use (12 atoms): 8 s on 4 vCPUs (AMD EPYC).", "The learned potential PET-OMat, screening and relaxations of candidate slabs, 4 runs (at most 128 atoms): from 53 s (1 face) to 10 min (13 faces) on 16 vCPUs, summing to 15 min.", "r²SCAN single point, 7 runs: from 15 s (36 atoms, 16 k-points, cell with vacuum) to 2.7 min (60 atoms, 77 k-points, cell with vacuum) on 16 vCPUs (AMD EPYC), summing to 5.3 min.", "r²SCAN single point, 8 runs: from 9 s (12 atoms, 80 k-points) to 26 s (24 atoms, 16 k-points, cell with vacuum) on 4 vCPUs (AMD EPYC), summing to 1.9 min.", "r²SCAN relaxation in a fixed cell, 4 runs (cell with vacuum): from 15 s (24 atoms, 9 k-points, 8 steps) to 28 s (36 atoms, 12 k-points, 9 steps) on 16 vCPUs (AMD EPYC), summing to 88 s.", "r²SCAN single point with band energies, 2 runs (36 atoms, 16 k-points, bands at 38 k-points, cell with vacuum): 44 to 46 s each on 16 vCPUs (AMD EPYC).", "r²SCAN single point with band energies, 2 runs (12 atoms, bands at 1 k-point): 8 s (36 k-points) and 8 s (54 k-points) on 4 vCPUs (AMD EPYC).", "HSE06 single point with band energies (12 atoms, 36 k-points, bands at 6 k-points): 19 s on 16 vCPUs (AMD EPYC).", "HSE06 single point, 2 runs (24 atoms, 9 k-points, cell with vacuum): 24 to 25 s each on 16 vCPUs (AMD EPYC).", "Together these used 6.6 vCPU-hours.", "These runs were for 5 cuts of its faces together."]}}